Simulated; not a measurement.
{"formula": "PdThTe2", "space_group": "P3m1", "property": "band gap", "method": {"name": "HSE06, without phonons or spin–orbit coupling, but for the values that name the coupling", "program": "dft", "known_error": "In our tests on nine compounds of Pd, Pt or Ir without moments, none an oxide, fluoride or chloride, HSE06 missed the measured gap by 0.3 eV on average, either way."}, "notes": ["HSE06's band edges were sought on its k-mesh, at points where the ground state's bands lie at or near their edges, and where its own levels pointed to a narrower gap. So a place that symmetry doesn't fix is usually taken from those bands, and is only rough.", "The change that spin–orbit coupling makes to the gap is from HSE06 made self-consistent with it.", "Coordinates of k are in the reciprocal axes of the conventional cell."], "structure": {"cell": {"a": 4.629, "c": 6.963}, "sites": [["Pd", "1a", 0, 0, 0], ["Th", "1b", "1/3", "2/3", 0.1722], ["Te", "1a", 0, 0, 0.4145], ["Te", "1c", "2/3", "1/3", 0.8762]], "relaxed_in": "r²SCAN+rVV10", "starting_structure": "a calculated one from the Alexandria database"}, "values": {"band_gap_eV": 1.28, "gap_type": "indirect", "valence_top_at": "Γ", "conduction_bottom_at": "M", "least_direct_gap_eV": 1.87, "least_direct_gap_at": "near k = (0.01, 0.22, 0.27)", "band_gap_with_spin_orbit_eV": 1.19, "least_direct_gap_with_spin_orbit_eV": 1.83}, "ground_state": {"method": "r²SCAN+rVV10", "program": "dft", "energy_above_hull_meV_per_atom": 45, "band_gap_eV": 0.94, "band_gap_with_spin_orbit_eV": 0.87, "magnetic_order": "none"}, "notes_on_the_results": {"notes": ["The remaining notes are on the crystal's structure and ground state.", "The crystal's relaxation began in space group Cm with 4 atoms in the primitive cell, and ended within 0.03 Å of the higher symmetry of space group P3m1."]}, "run_times": {"this_property": ["HSE06 single point with band energies, 2 runs (4 atoms): 15 s (30 k-points, bands at 3 k-points) and 29 s (147 k-points, bands at 8 k-points) on 16 vCPUs.", "HSE06 single point (4 atoms, 147 k-points): 12 s on 16 vCPUs (AMD EPYC).", "HSE06+SOC single point with band energies (4 atoms, 30 k-points, bands at 3 k-points): 66 s on 16 vCPUs (Intel Xeon).", "Together these used 33 vCPU-minutes."]}}